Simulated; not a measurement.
{"formula": "C6H4Cu2N2S2", "space_group": "Ama2", "property": "orbital make-up of the electronic states", "method": {"name": "r²SCAN+rVV10, with Löwdin's projections of the states", "program": "our DFT code", "known_error": "In our tests on 61 crystals, our DFT code and VASP agreed within 0.05 eV on a centre and 1 point on a share nine times in ten, but another choice of orbitals often changes a share by 10 to 60% of itself, and typically moves a centre by 0.1 eV, or by 0.3 for an early metal's d and 0.7 for a metal's p."}, "notes": ["Our DFT code projects the states on free atoms' orbitals, made orthogonal by Löwdin's method, and our own script averages over energy, so counts and shares are approximate.", "A shell's centre is the mean energy of the middle 80% of its filled states, over all its element's atoms, and its marks are the means around their 10% and 90% points. Its count includes its share of the bonds, so a formally empty shell has one too.", "Energies are from the valence-band top, and states are counted down to −12 eV. A shell may have gaps between its marks, so its centre is a mean and needn't be a level. Weight in a distant band can pull a mark far out, and the centre too.", "The shares of the highest filled and the lowest empty state are means over any states that are degenerate with them. Those within 0.3 eV can differ, since a flatter band nearby can outweigh that state.", "The rest of the states lies in shells that aren't named, such as most elements' outer s, or in no orbital, as between the atoms. Most metals' empty p shells aren't projected on, so their neighbours' counts and shares take in part of that weight.", "The remaining notes are on the crystal's structure and ground state.", "r²SCAN+rVV10 puts Cu's and Ag's filled d levels too high, so such a compound's gap is typically 0.6 to 1.1 eV too narrow, and can close."], "caution": "Some of these results are doubtful; see the notes after them.", "values": {"filled_shells": {"Cu 3d": {"electrons_per_atom": 9.7, "centre_eV": -1.88, "lower_mark_eV": -4.0, "upper_mark_eV": -0.9}, "C 2p": {"electrons_per_atom": 2.5, "centre_eV": -6.16, "lower_mark_eV": -9.7, "upper_mark_eV": -2.8}, "N 2p": {"electrons_per_atom": 3.5, "centre_eV": -5.68, "lower_mark_eV": -8.7, "upper_mark_eV": -2.2}, "H 1s": {"electrons_per_atom": 0.6, "centre_eV": -7.22, "lower_mark_eV": -10.3, "upper_mark_eV": -4.8}, "S 3p": {"electrons_per_atom": 4.4, "centre_eV": -4.53, "lower_mark_eV": -7.9, "upper_mark_eV": -1.0}}, "shares_within_0.3_eV_of_the_valence_band_top_percent": {"Cu 3d": 49, "S 3p": 35, "N 2p": 8, "C 2p": 5, "the rest": 2}, "shares_within_0.3_eV_of_the_conduction_band_bottom_percent": {"C 2p": 64, "N 2p": 19, "Cu 3d": 3, "S 3p": 2, "the rest": 11}, "shares_of_the_highest_filled_state_percent": {"Cu 3d": 46, "S 3p": 37, "N 2p": 10, "C 2p": 6, "the rest": 1}, "shares_of_the_lowest_empty_state_percent": {"C 2p": 65, "N 2p": 16, "S 3p": 3, "Cu 3d": 3, "the rest": 14}}, "structure": {"cell": {"a": 7.119, "b": 8.472, "c": 12.84}, "sites": [["Cu", "4a", 0, 0, 0], ["Cu", "4b", 0.25, 0.1374, 0.4354], ["C", "4a", 0, 0, 0.237], ["C", "4b", 0.25, 0.1219, 0.7639], ["C", "4b", 0.25, 0.1662, 0.6605], ["C", "4b", 0.25, 0.353, 0.207], ["C", "4b", 0.25, 0.4077, 0.1056], ["C", "4b", 0.25, 0.4616, 0.2884], ["N", "4a", 0, 0, 0.1456], ["N", "4b", 0.25, 0.0621, 0.5814], ["H", "4b", 0.25, 0.2115, 0.8241], ["H", "4b", 0.25, 0.2274, 0.222], ["H", "4b", 0.25, 0.2896, 0.6391], ["H", "4b", 0.25, 0.3257, 0.0405], ["S", "4a", 0, 0, 0.3645], ["S", "4b", 0.25, 0.4006, 0.4202]], "relaxed_in": "r²SCAN+rVV10", "starting_structure": "a measured one from the Crystallography Open Database"}, "ground_state": {"method": "r²SCAN+rVV10", "program": "our DFT code", "energy_above_hull_meV_per_atom": 237, "magnetic_order": "none"}, "notes_on_the_results": {"notes": ["What a shell has below the lowest energy that is counted, as in the 2s bands of N, O and F, is left out, so its count can be short. That limit may run through a band here, so the marks and centres of H 1s may depend on it."]}, "run_times": {"this_property": ["Our DFT code, r²SCAN+rVV10 single point with density of states (32 atoms, 4×4×4 k-mesh, 8×8×8 k-mesh for the density of states): 1.7 min on 16 vCPUs (AMD EPYC)."]}}